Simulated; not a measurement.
{"formula": "Tl2GeS3", "space_group": "P-1", "property": "Bader charges", "method": {"name": "r²SCAN+rVV10, with Bader's analysis of the density", "program": "our DFT code", "known_error": "In our tests on over 100 crystals, our DFT code's and VASP's mean charges of an element differed by 0.01 e in the median, and by about 0.3 e at most, in perchlorates, where our DFT code's match a calculation with all the electrons."}, "notes": ["A Bader charge is not an oxidation state: in a salt it's usually smaller, and in an alloy it also counts how the atoms share the space.", "Our own script averages the atoms' charges, and gives any maximum of the density on a bond between two like atoms of a non-metal or metalloid to those atoms.", "The values leave out spin–orbit coupling.", "The remaining notes are on the crystal's structure and ground state.", "The gap in r²SCAN+rVV10 is typically 20 to 30% too narrow, by our tests."], "caution": "The crystal's structure or ground state is in some doubt; see the notes after the results.", "values": {"mean_charges_e": {"Tl": 0.63, "Ge": 1.39, "S": -0.89}, "mean_basin_volumes_Å3": {"Tl": 30.0, "Ge": 12.6, "S": 28.6}}, "structure": {"cell": {"a": 6.699, "b": 6.655, "c": 8.385, "alpha": 90.83, "beta": 68.78, "gamma": 67.44}, "sites": [["Tl", "2i", 0.1131, 0.059, 0.1714], ["Tl", "2i", 0.2548, 0.3127, 0.6126], ["Ge", "2i", 0.4307, 0.4527, 0.1862], ["S", "2i", 0.2375, 0.5284, 0.0046], ["S", "2i", 0.2454, 0.7114, 0.4142], ["S", "2i", 0.4907, 0.8842, 0.7663]], "relaxed_in": "r²SCAN+rVV10", "starting_structure": "a calculated one from the Materials Project"}, "ground_state": {"method": "r²SCAN+rVV10", "program": "our DFT code", "energy_above_hull_meV_per_atom": 0, "magnetic_order": "none"}, "notes_on_the_results": {"notes": ["The remaining notes are on the crystal's structure and ground state.", "Learned potentials relaxed some other structures of this formula and put them higher, and DFT didn't calculate them, so one may still be lower."]}, "run_times": {"this_property": ["Our DFT code, r²SCAN+rVV10 single point with Bader charges (12 atoms, 120 k-points): 12 s on 16 vCPUs (AMD EPYC)."]}}